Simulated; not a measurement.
{"formula": "WNiRh2", "space_group": "Pmmn", "property": "plasma frequency and Fermi velocity", "method": {"name": "r²SCAN", "program": "The DFT code and BoltzTraP2 26.3.1", "known_error": "In our tests on 28 metals, its plasma frequencies missed the measured ones by 13% in the median and were mostly too high, most of all in the magnets Fe and FeSn, at 1.7 and 2.6 times the measured."}, "notes": ["BoltzTraP2 interpolated the bands from 5640 irreducible k-points. The sums over the Fermi surface are at 300 K, without spin–orbit coupling. The plasma frequency is Drude's, unscreened. All electrons are taken to have one mean free path λ, which isn't calculated. Correlations that make electrons heavier are left out."], "values": {"plasma_frequency_eV": 3.49, "rms_fermi_velocity_1e5_m_per_s": 2.95, "resistivity_times_mean_free_path_1e-16_ohm_m2": 13.6, "lowest_plasma_frequency_eV": 2.86, "highest_plasma_frequency_eV": 4.0, "resistivity_times_mean_free_path_along_best_axis_1e-16_ohm_m2": 10.9, "resistivity_times_mean_free_path_along_worst_axis_1e-16_ohm_m2": 19.5}, "structure": {"origin_choice": 2, "cell": {"a": 4.248, "b": 5.41, "c": 4.64}, "sites": [["W", "2a", 0.25, 0.25, 0.1626], ["Ni", "2b", 0.25, 0.75, 0.166], ["Rh", "4e", 0.25, 0.0032, 0.6792]], "relaxed_in": "r²SCAN", "starting_structure": "a calculated one from the Alexandria database"}, "ground_state": {"method": "r²SCAN", "program": "dft", "energy_above_hull_meV_per_atom": 0, "magnetic_order": "none"}, "notes_on_the_results": {"notes": ["The plasma frequency is 4.00 eV along a, 3.51 along b and 2.86 along c, with a root mean square of 3.49. On their own k-mesh, these sums have 0.71 states per eV and atom at the Fermi level.", "The resistivity times λ is 10.9 × 10⁻¹⁶ Ω m² along a, 12.9 along b and 19.5 along c, with a harmonic mean of 13.6."]}, "run_times": {"this_property": ["r²SCAN single point with band energies (8 atoms, 420 k-points, bands at 128 k-points): 22 s on 4 vCPUs (AMD EPYC).", "r²SCAN single point with band energies, 13 runs (8 atoms, 420 k-points): from 10 s (bands at 322 k-points) to 21 s (bands at 1,128 k-points) on 16 vCPUs (AMD EPYC), summing to 3.5 min.", "BoltzTraP2, band interpolation and Boltzmann transport, 4 runs (8 atoms, 6 bands): from 4 s (322 irreducible k-points) to 32 s (2,079 irreducible k-points) on 4 vCPUs (AMD EPYC), summing to 51 s.", "BoltzTraP2, band interpolation and Boltzmann transport (8 atoms, 6 bands, 5,640 irreducible k-points): 2.0 min on 32 vCPUs (AMD EPYC).", "Together these used 2.1 vCPU-hours."]}}